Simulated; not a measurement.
{"formula": "Mg8PdSi2", "space_group": "C2/m", "property": "relaxed structure and formation energy", "method": {"name": "r²SCAN", "program": "dft", "known_error": "On alloys and other crystals with few anions or none in our tests, it missed measured formation enthalpies by 0.05 eV per atom and volumes by 1.5% on average. Its competing phases and elements may have used any of our builds. Put on one zero, their energies agreed within 0.13 meV per atom in nine of ten, but about one magnetic run in fifty ended in another state."}, "notes": ["A learned potential took the relaxation's first steps, and DFT finished it. No distortion of lower symmetry was looked for, except any that an order of spins or orbitals brings, so the crystal may be unstable against one.", "The hull is built from a list of measured and predicted phases of these elements, in the same method. Most of those were relaxed by a learned potential and then loosely by DFT, which in a few left the potential's cell as it was.", "In our tests the cohesive energies of 22 transition metals missed by 0.4 eV per atom on average, and a compound carries its elements' errors in proportion.", "The states at the Fermi level are averaged over about 0.1 eV.", "A label such as Mg1 counts that element's sites, in the structure's order.", "The formation energy is relative to hcp Mg, fcc Pd (ferromagnetic in r²SCAN, unlike the real metal; the moments lower that metal by about 10 meV per Pd atom) and diamond Si.", "Our list of phases has no other structure of this formula, so none was compared."], "values": {"formation_energy_eV_per_atom": -0.175, "energy_above_hull_meV_per_atom": 93, "cohesive_energy_eV_per_atom": 2.64, "band_gap_eV": 0.0, "states_at_fermi_level_per_eV_per_atom": 0.21, "unenhanced_sommerfeld_coefficient_mJ_per_K2_per_mol_of_atoms": 0.5, "density_g_per_cm3": 2.77, "volume_Å3_per_atom": 19.47, "magnetic_order": "none", "dimensions_of_bonding": 3, "is_polar": false, "nearest_neighbours_Å": {"Mg–Pd": 2.69, "Mg–Si": 2.7}, "neighbours": {"Mg1": "1 Pd at 2.74 Å, 2 Si at 2.78 Å and 7 Mg at 2.97 to 3.28 Å", "Mg2": "3 Si (1 at 2.73 and 2 at 2.86 Å), 1 Pd at 2.78 Å and 8 Mg at 2.97 to 3.38 Å", "Mg3": "3 Si (1 at 2.70 and 2 at 2.96 Å) and 8 Mg at 3.05 to 3.35 Å", "Mg4": "2 Pd at 2.69 Å, 1 Si at 2.80 Å and 7 Mg at 2.97 to 3.35 Å", "Pd": "8 Mg (4 at 2.69, 2 at 2.74 and 2 at 2.78 Å) [distorted cube]", "Si": "9 Mg at 2.70 to 2.96 Å"}, "lowest_mixture_of_other_formulas": [{"formula": "Mg2Si", "space_group": "Fm-3m", "share_of_atoms": 0.545, "formation_energy_eV_per_atom": -0.204, "structure_is_from": "the Materials Project"}, {"formula": "Mg26Pd7", "space_group": "Fm-3", "share_of_atoms": 0.429, "formation_energy_eV_per_atom": -0.366, "structure_is_by_analogy": true}, {"formula": "Mg", "share_of_atoms": 0.026}], "energy_above_that_mixture_meV_per_atom": 93}, "structure": {"cell": {"a": 15.999, "b": 4.392, "c": 6.58, "beta": 112.13}, "sites": [["Mg", "4i", 0.0916, 0, 0.4448], ["Mg", "4i", 0.1639, 0, 0.9455], ["Mg", "4i", 0.3091, 0, 0.7138], ["Mg", "4i", 0.4707, 0, 0.2008], ["Pd", "2a", 0, 0, 0], ["Si", "4i", 0.3184, 0, 0.3127]], "relaxed_in": "r²SCAN", "before_relaxation": {"source": "a calculated one from the Alexandria database", "space_group": "C2/m", "cell": {"a": 15.999, "b": 4.449, "c": 6.598, "beta": 111.88}, "sites": [["Mg", "4i", 0.0926, 0, 0.4445], ["Mg", "4i", 0.1645, 0, 0.9467], ["Mg", "4i", 0.3083, 0, 0.7146], ["Mg", "4i", 0.4709, 0, 0.2031], ["Pd", "2a", 0, 0, 0], ["Si", "4i", 0.3183, 0, 0.3131]]}}, "notes_on_the_results": {"notes": ["No moments survive from a start with parallel spins."]}, "run_times": {"relaxation_and_ground_state": ["The learned potential PET-MAD, first guess at the structure, which DFT may not use (11 atoms): 12 s on 4 vCPUs (AMD EPYC).", "r²SCAN single point, 2 runs (11 atoms): 11 s (160 k-points, light settings) and 17 s (48 k-points, spin-polarised) on 4 vCPUs (AMD EPYC).", "r²SCAN single point, 2 runs (11 atoms): 8 s (160 k-points, spin-polarised, light settings) and 10 s (450 k-points) on 16 vCPUs (AMD EPYC).", "r²SCAN relaxation, 2 runs (11 atoms): 8 s (200 k-points, 6 steps) and 16 s (450 k-points, 4 steps) on 16 vCPUs (AMD EPYC).", "r²SCAN single point with band energies (11 atoms, 243 k-points, bands at 296 k-points): 14 s on 16 vCPUs (AMD EPYC).", "Together these used 18 vCPU-minutes."]}}